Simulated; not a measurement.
{"formula": "C3H11N11O3", "space_group": "P-1", "property": "orbital make-up of the electronic states", "method": {"name": "r²SCAN+rVV10, with Löwdin's projections of the states", "program": "our DFT code", "known_error": "In our tests on 61 crystals, our DFT code and VASP agreed within 0.05 eV on a centre and 1 point on a share nine times in ten, but another choice of orbitals often changes a share by 10 to 60% of itself, and typically moves a centre by 0.1 eV, or by 0.3 for an early metal's d and 0.7 for a metal's p."}, "notes": ["Our DFT code projects the states on free atoms' orbitals, made orthogonal by Löwdin's method, and our own script averages over energy, so counts and shares are approximate.", "A shell's centre is the mean energy of the middle 80% of its filled states, over all its element's atoms, and its marks are the means around their 10% and 90% points. Its count includes its share of the bonds, so a formally empty shell has one too.", "What a shell has below the lowest energy that is counted, as in the 2s bands of N, O and F, is left out, so its count can be short.", "Energies are from the valence-band top, and states are counted down to −12 eV. A shell may have gaps between its marks, so its centre is a mean and needn't be a level. Weight in a distant band can pull a mark far out, and the centre too.", "The shares of the highest filled and the lowest empty state are means over any states that are degenerate with them. Those within 0.3 eV can differ, since a flatter band nearby can outweigh that state.", "The rest of the states lies in shells that aren't named, such as most elements' outer s, or in no orbital, as between the atoms.", "The remaining notes are on the crystal's structure and ground state.", "In a crystal of molecules, the gap in r²SCAN+rVV10 was typically 35 to 45% narrower than by G₀W₀ in our tests."], "structure": {"cell": {"a": 6.318, "b": 8.886, "c": 9.81, "alpha": 106.39, "beta": 99.76, "gamma": 102.27}, "sites": [["C", "2i", 0.0197, 0.1773, 0.1289], ["C", "2i", 0.2484, 0.4785, 0.6012], ["C", "2i", 0.3578, 0.1591, 0.665], ["H", "2i", 0.0469, 0.0683, 0.2854], ["H", "2i", -0.0166, 0.7414, 0.1381], ["H", "2i", 0.1313, 0.4421, 0.9865], ["H", "2i", 0.0955, 0.3784, 0.5614], ["H", "2i", 0.2743, 0.7865, 0.9537], ["H", "2i", 0.2851, 0.9125, 0.8422], ["H", "2i", 0.2675, 0.5431, 0.5231], ["H", "2i", 0.304, 0.2668, 0.0756], ["H", "2i", 0.256, 0.5637, 0.7077], ["H", "2i", 0.3996, 0.0353, 0.2248], ["H", "2i", 0.4204, 0.2069, 0.3484], ["O", "2i", 0.1443, 0.8322, 0.353], ["O", "2i", 0.2116, 0.8405, 0.5802], ["O", "2i", 0.4417, 0.4133, 0.6122], ["N", "2i", 0.033, 0.3281, 0.9672], ["N", "2i", 0.1225, 0.104, 0.2118], ["N", "2i", 0.1399, 0.2627, 0.0635], ["N", "2i", 0.1979, 0.8404, 0.8892], ["N", "2i", 0.2092, 0.911, 0.4868], ["N", "2i", 0.273, 0.0722, 0.5215], ["N", "2i", 0.3564, 0.1418, 0.2401], ["N", "2i", 0.3949, 0.1266, 0.7908], ["N", "2i", 0.4344, 0.324, 0.703], ["N", "2i", 0.4809, 0.6079, 0.1525], ["N", "2i", 0.4941, 0.2723, 0.8983]], "relaxed_in": "r²SCAN+rVV10", "starting_structure": "a measured one from the Crystallography Open Database"}, "values": {"filled_shells": {"C 2p": {"electrons_per_atom": 2.2, "centre_eV": -5.81, "lower_mark_eV": -9.8, "upper_mark_eV": -2.7}, "H 1s": {"electrons_per_atom": 0.5, "centre_eV": -6.58, "lower_mark_eV": -9.8, "upper_mark_eV": -2.3}, "O 2p": {"electrons_per_atom": 4.3, "centre_eV": -3.54, "lower_mark_eV": -8.3, "upper_mark_eV": -0.7}, "N 2p": {"electrons_per_atom": 3.3, "centre_eV": -4.81, "lower_mark_eV": -9.4, "upper_mark_eV": -0.6}}, "shares_within_0.3_eV_of_the_valence_band_top_percent": {"N 2p": 80, "O 2p": 11, "H 1s": 3, "C 2p": 2, "the rest": 4}, "shares_within_0.3_eV_of_the_conduction_band_bottom_percent": {"N 2p": 52, "O 2p": 35, "C 2p": 8, "H 1s": 1, "the rest": 3}, "shares_of_the_highest_filled_state_percent": {"N 2p": 80, "O 2p": 12, "C 2p": 3, "H 1s": 1, "the rest": 3}, "shares_of_the_lowest_empty_state_percent": {"N 2p": 52, "O 2p": 34, "C 2p": 9, "H 1s": 1, "the rest": 4}}, "ground_state": {"method": "r²SCAN+rVV10", "program": "our DFT code", "energy_above_hull_meV_per_atom": 435, "magnetic_order": "none"}, "notes_on_the_results": {"notes": ["The remaining notes are on the crystal's structure and ground state.", "Its volume ends 7% smaller than in the measured structure from which it began. The calculation leaves out thermal and zero-point expansion."]}, "run_times": {"this_property": ["Our DFT code, r²SCAN+rVV10 single point with density of states (56 atoms, 45 k-points, 420-point k-mesh for the density of states): 83 s on 16 vCPUs (AMD EPYC)."]}}